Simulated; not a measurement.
{"formula": "Ba3Si4P6", "space_group": "P2_1/m", "property": "point defect", "of": {"defect": "S on P's site", "site": ["P", "4f", 0.2936, 0.0023, 0.1822]}, "method": {"name": "HSE06 supercell at one k-point, with the atoms held where r²SCAN left them after a search in PBEsol, and corrected for its size", "program": "VASP 6.6.1, with our DFT code for the band gap and the permittivities, and pydefect 0.10.1 for the correction", "known_error": "Twenty donors' levels were 0.13 eV from measured ones on average, but the eight deeper than 0.1 eV were 0.3 off and the worst 1.2."}, "notes": ["Only the nearest neighbours are listed, so longer bonds may be left out.", "A shallow level's depth isn't the hybrid's own, since the model takes its mass and permittivity from the study in r²SCAN."], "caution": "Some of these results are doubtful; see the notes after them.", "structure": {"cell": {"a": 7.548, "b": 7.334, "c": 11.597, "beta": 99.36}, "sites": [["Ba", "2e", 0.0016, 0.25, 0.0062], ["Ba", "2e", 0.4124, 0.25, 0.6481], ["Ba", "2e", 0.9083, 0.25, 0.6371], ["Si", "2e", 0.3228, 0.25, 0.2974], ["Si", "2e", 0.8261, 0.25, 0.2974], ["Si", "4f", 0.4773, 0.5785, 0.9097], ["P", "2e", 0.1036, 0.25, 0.413], ["P", "2e", 0.6031, 0.25, 0.4133], ["P", "4f", 0.2024, 0.5022, 0.8178], ["P", "4f", 0.2936, 0.0023, 0.1822]], "relaxed_in": "r²SCAN", "starting_structure": "a measured one from the Crystallography Open Database"}, "values": {"host_band_gap_eV": 1.08, "stable_charges": [1, 0], "transition_levels": [{"charges": "+1/0", "above_valence_band_eV": 1.08, "below_conduction_band_eV": 0.0, "kind": "shallow donor"}]}, "ground_state": {"method": "r²SCAN", "program": "our DFT code", "energy_above_hull_meV_per_atom": 0, "magnetic_order": "none"}, "notes_on_the_results": {"notes": ["Charges from +1 to −1 were calculated, in a supercell of 52 atoms whose images lie 10.5 Å apart. There, at one mean-value k-point, away from Γ, VASP relaxed eleven defect structures with PBEsol, and then, with r²SCAN, the best at each charge that the defect held. A relaxation stops, often at its first step in the second functional, once it is predicted to gain under 4 meV more in the first or 8 meV in the second, and that gain is counted. One that runs out of steps may have up to 50 meV left. The size correction (after Kumagai and Oba) uses a static permittivity of 15 to 92 by axis. Of three sites it is on the one that is lowest at a charge of +1, by 0.03 and 0.09 eV in PBEsol. Its other charges were started only there, and on another site its levels may differ. Of the four sites that P has, only three were calculated.", "VASP then ran HSE06 on two of the defect's structures and on the perfect cell, with the atoms held. Those are the states that were stable in r²SCAN or might become so, and the hybrid hasn't tested any other charge. The valence-band top is the perfect cell's highest level, moved by r²SCAN's step from its k-point to the true top, and the gap of 1.1 eV is HSE06's by our DFT code.", "As the Fermi level rises through the gap, the defect's charge goes from +1 to 0. (+1/0) is shallow: no deeper state of its electron was found, and a hydrogen-like model with a calculated band mass of 0.42 free-electron masses binds it by under 0.01 eV. No negative state was found to be stable in the gap.", "Counting from the valence-band top, the study from r²SCAN's energies, in the same gap, has (+1/0) shallow, under 0.01 eV from the conduction-band bottom by a hydrogen-like model.", "At a charge of +1, it has 2 Si at 2.24 Å, where P had 2 Si at 2.24 Å.", "In HSE06 some of the charge is in a band at a charge of 0, so that state is left out.", "At a charge of −1 the extra electrons spread widely from each of the search's usual starting structures that settled in PBEsol, whose conduction band lies too low. So three distorted starting structures were relaxed again at a k-point where that band lies 0.72 eV higher. None gave a settled structure with those electrons localised in the gap. A DX centre isn't ruled out.", "These further numbers aren't settled. A state at a charge of 0 isn't counted, since some of the charge is in a band. If it is counted, then by HSE06's own states, at +1 and 0, (+1/0) lies 0.06 eV below the conduction-band bottom. The energy of so spread an electron depends on the cell. At its one k-point, the perfect crystal's lowest empty level lies 0.16 eV above the conduction-band bottom, and the electron gains up to 0.10 eV by exchange with itself.", "The remaining notes are on the crystal's structure and ground state.", "At its size, the gap in r²SCAN is typically 20 to 40% too narrow, by our tests, and can be under half the real one."]}, "run_times": {"this_property": ["Our DFT code, r²SCAN single point (26 atoms, 18 k-points): 10 s on 4 vCPUs (Intel Xeon 6975P-C).", "Our DFT code, HSE06 single point with band energies (26 atoms, 24 k-points, bands at 1 k-point): 2.7 min on 32 vCPUs (Intel Xeon).", "Our DFT code, r²SCAN single point with band energies (26 atoms, 32 k-points, bands at 4 k-points): 23 s on 4 vCPUs (Intel Xeon Platinum 8488C).", "Our DFT code, r²SCAN DFPT Γ-point phonons, permittivity and Born charges with their ground state (26 atoms, 60 k-points, further k-points of its own for the field's response): 5.7 min on 16 vCPUs (AMD EPYC).", "Our DFT code, r²SCAN DFPT Γ-point phonons with their ground state (26 atoms, 224 k-points): 13 s on one H100 GPU.", "pydefect, finite-size charge corrections, 11 runs: 2 to 4 s each on 4 vCPUs (AMD EPYC), summing to 28 s.", "Its runs, timed or not, include those on the perfect crystal, and the semilocal search for the defect's structures."]}}